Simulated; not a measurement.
{"formula": "PrP", "space_group": "Fm-3m", "property": "band gap", "method": {"name": "HSE06, without phonons or spin–orbit coupling", "program": "our DFT code", "known_error": "In our tests HSE06 closed several narrow gaps, of up to 0.3 eV, and an optical one of 0.75 eV. A zero can also be false where the real crystal has a lower symmetry."}, "notes": ["The remaining notes are on the crystal's structure and ground state.", "Pr is calculated as trivalent, with its 4f electrons held in the core, so their moment and levels are left out. Its PAW file is pslibrary's, regenerated with an added f projector that was set by agreement with VASP."], "structure": {"cell": {"a": 5.943}, "sites": [["Pr", "4a", 0, 0, 0], ["P", "4b", 0.5, 0.5, 0.5]], "relaxed_in": "r²SCAN+rVV10", "starting_structure": "a measured one from the Crystallography Open Database"}, "values": {"band_gap_eV": 0.0}, "ground_state": {"method": "r²SCAN+rVV10", "program": "our DFT code", "energy_above_hull_meV_per_atom": 0, "band_gap_eV": 0.0, "magnetic_order_without_4f_moments": "none"}, "notes_on_the_results": {"notes": ["The valence and conduction bands overlap, by at least 0.45 eV."]}, "run_times": {"this_property": ["Our DFT code, HSE06 single point with band energies (2 atoms, 7×7×7 k-mesh, bands at 1 k-point): 12 s on 16 vCPUs (AMD EPYC)."]}}